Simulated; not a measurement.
{"series": "The ions of HfCl(OH)ₙ, in the gas", "what_changes": "the number of OH ligands, n", "about": "These values are gathered from the members' own records, and the series may have further members that aren't given here. A pair of members is compared in the methods that have both. The methods disagree on it if two put it in opposite orders, each by more than any stated margin, and it's otherwise too close to tell if one is within that margin. Signs are counted likewise. A percentage is null where the mean size is within the margin. Agreement between methods doesn't show that they're right.", "quantities": [{"quantity": "the vertical ionisation energy, in eV", "methods_and_checks": ["Single points in PySCF, in a triple-zeta basis with diffuse functions (quadruple zeta for CCSD(T)), on ωB97X-D3(BJ) structures, with a shared spin–orbit shift and, unless the value is vertical, zero-point energy. A member may never have been made. The check that follows covers only the members that are marked as within it. On 24 measured vertical ionisation energies of transition metals' compounds (d⁰ and d¹⁰ halides and oxides, metallocenes and two carbonyls), ωB97M-V is off by a mean of 0.22 eV (2.3%), which passes the limit of 5% that was set beforehand, as do its trends."], "members": [{"member": "HfCl", "note": "The spin–orbit shift, which is only rough for a transition metal's ions, is 0.11 eV for this value. In ωB97M-V, HfCl⁺ at the neutral's structure is a mixture of spins (⟨S²⟩ is 0.46, against 0.00 for a pure singlet), and no energy is corrected for that. Its own record has more doubts.", "ωB97M-V": 7.12, "PBE0-D3(BJ)": 7.05, "r²SCAN-D4": 6.94, "B2GP-PLYP-D3(BJ)": 7.09, "CCSD(T)": 7.19}, {"member": "HfCl(OH)", "ωB97M-V": 7.71, "PBE0-D3(BJ)": 7.45, "r²SCAN-D4": 7.54, "B2GP-PLYP-D3(BJ)": 7.54, "CCSD(T)": 7.69}, {"member": "HfCl(OH)2", "ωB97M-V": 7.1, "PBE0-D3(BJ)": 7.18, "r²SCAN-D4": 7.24, "B2GP-PLYP-D3(BJ)": 7.11, "CCSD(T)": 7.11}, {"member": "HfCl(OH)3", "ωB97M-V": 11.15, "PBE0-D3(BJ)": 10.74, "r²SCAN-D4": 10.36, "B2GP-PLYP-D3(BJ)": 11.13, "CCSD(T)": 11.2}], "agreement": {"margin": 0.05, "all methods": {"on_each_member's_sign": {"agree": 4, "disagree": 0}, "on_each_pair's_order": {"agree": 5, "disagree": 1}}, "PBE0-D3(BJ) against ωB97M-V": {"on_each_member's_sign": {"agree": 4, "disagree": 0}, "on_each_pair's_order": {"agree": 5, "disagree": 0, "too_close_to_tell": 1}, "mean_difference": -0.165, "mean_absolute_difference_as_percent_of_the_mean_size": 2.5, "mean_absolute_difference_in_changes_between_members_as_percent_of_their_mean_size": 13.0}, "r²SCAN-D4 against ωB97M-V": {"on_each_member's_sign": {"agree": 4, "disagree": 0}, "on_each_pair's_order": {"agree": 5, "disagree": 0, "too_close_to_tell": 1}, "mean_difference": -0.25, "mean_absolute_difference_as_percent_of_the_mean_size": 3.9, "mean_absolute_difference_in_changes_between_members_as_percent_of_their_mean_size": 22.0}, "B2GP-PLYP-D3(BJ) against ωB97M-V": {"on_each_member's_sign": {"agree": 4, "disagree": 0}, "on_each_pair's_order": {"agree": 5, "disagree": 0, "too_close_to_tell": 1}, "mean_difference": -0.0525, "mean_absolute_difference_as_percent_of_the_mean_size": 0.7, "mean_absolute_difference_in_changes_between_members_as_percent_of_their_mean_size": 4.3}, "CCSD(T) against ωB97M-V": {"on_each_member's_sign": {"agree": 4, "disagree": 0}, "on_each_pair's_order": {"agree": 5, "disagree": 0, "too_close_to_tell": 1}, "mean_difference": 0.0275, "mean_absolute_difference_as_percent_of_the_mean_size": 0.5, "mean_absolute_difference_in_changes_between_members_as_percent_of_their_mean_size": 2.4}}}, {"quantity": "the adiabatic ionisation energy, in eV", "methods_and_checks": ["Single points in PySCF, in a triple-zeta basis with diffuse functions (quadruple zeta for CCSD(T)), on ωB97X-D3(BJ) structures, with a shared spin–orbit shift and, unless the value is vertical, zero-point energy. A member may never have been made. Each ion has the lowest form that any start reached. Other isomers weren't searched for, and may lie lower. The check that follows covers only the members that are marked as within it. On 23 measured adiabatic ionisation energies of transition metals' compounds (small oxides, carbonyls, Cp compounds and three monofluorides), ωB97M-V is off by a mean of 0.22 eV (2.9%), which passes the limit of 5% that was set beforehand, as do its trends."], "members": [{"member": "HfCl", "note": "The spin–orbit shift, which is only rough for a transition metal's ions, is 0.11 eV for this value. In the reference determinant of B2GP-PLYP-D3(BJ), HfCl is a mixture of spins (⟨S²⟩ is 0.90, against 0.75 for a pure doublet), which makes B2GP-PLYP-D3(BJ) less sure. Its own record has more doubts.", "ωB97M-V": 6.98, "PBE0-D3(BJ)": 6.92, "r²SCAN-D4": 6.83, "B2GP-PLYP-D3(BJ)": 6.97, "CCSD(T)": 7.07}, {"member": "HfCl(OH)", "ωB97M-V": 7.18, "PBE0-D3(BJ)": 6.84, "r²SCAN-D4": 6.84, "B2GP-PLYP-D3(BJ)": 7.05, "CCSD(T)": 7.23}, {"member": "HfCl(OH)2", "ωB97M-V": 6.86, "PBE0-D3(BJ)": 6.88, "r²SCAN-D4": 6.92, "B2GP-PLYP-D3(BJ)": 6.88, "CCSD(T)": 6.91}, {"member": "HfCl(OH)3", "ωB97M-V": 10.62, "PBE0-D3(BJ)": 10.42, "r²SCAN-D4": 10.34, "B2GP-PLYP-D3(BJ)": 10.65, "CCSD(T)": 10.75}], "agreement": {"margin": 0.05, "all methods": {"on_each_member's_sign": {"agree": 4, "disagree": 0}, "on_each_pair's_order": {"agree": 3, "disagree": 3}}, "PBE0-D3(BJ) against ωB97M-V": {"on_each_member's_sign": {"agree": 4, "disagree": 0}, "on_each_pair's_order": {"agree": 3, "disagree": 1, "too_close_to_tell": 2}, "mean_difference": -0.145, "mean_absolute_difference_as_percent_of_the_mean_size": 2.0, "mean_absolute_difference_in_changes_between_members_as_percent_of_their_mean_size": 10.6}, "r²SCAN-D4 against ωB97M-V": {"on_each_member's_sign": {"agree": 4, "disagree": 0}, "on_each_pair's_order": {"agree": 3, "disagree": 2, "too_close_to_tell": 1}, "mean_difference": -0.177, "mean_absolute_difference_as_percent_of_the_mean_size": 2.6, "mean_absolute_difference_in_changes_between_members_as_percent_of_their_mean_size": 11.6}, "B2GP-PLYP-D3(BJ) against ωB97M-V": {"on_each_member's_sign": {"agree": 4, "disagree": 0}, "on_each_pair's_order": {"agree": 6, "disagree": 0}, "mean_difference": -0.0225, "mean_absolute_difference_as_percent_of_the_mean_size": 0.6, "mean_absolute_difference_in_changes_between_members_as_percent_of_their_mean_size": 4.4}, "CCSD(T) against ωB97M-V": {"on_each_member's_sign": {"agree": 4, "disagree": 0}, "on_each_pair's_order": {"agree": 6, "disagree": 0}, "mean_difference": 0.08, "mean_absolute_difference_as_percent_of_the_mean_size": 1.0, "mean_absolute_difference_in_changes_between_members_as_percent_of_their_mean_size": 2.4}}}, {"quantity": "the adiabatic electron affinity, in eV", "methods_and_checks": ["Single points in PySCF, in a triple-zeta basis with diffuse functions (quadruple zeta for CCSD(T)), on ωB97X-D3(BJ) structures, with a shared spin–orbit shift and, unless the value is vertical, zero-point energy. A member may never have been made. Each ion has the lowest form that any start reached. Other isomers weren't searched for, and may lie lower. The check that follows covers only the members that are marked as within it. On 36 measured adiabatic electron affinities of transition metals' compounds (mostly oxides and carbonyls, with only two halides), ωB97M-V is off by a mean of 0.20 eV (9.8%), which passes the limit of 12% that was set beforehand, as do its trends."], "members": [{"member": "HfCl", "note": "The spin–orbit shift, which is only rough for a transition metal's ions, is 0.14 eV for this value. In the reference determinant of B2GP-PLYP-D3(BJ), HfCl is a mixture of spins (⟨S²⟩ is 0.90, against 0.75 for a pure doublet), which makes B2GP-PLYP-D3(BJ) less sure.", "ωB97M-V": 0.33, "PBE0-D3(BJ)": 0.51, "r²SCAN-D4": 0.6, "B2GP-PLYP-D3(BJ)": 0.36, "CCSD(T)": 0.38}, {"member": "HfCl(OH)", "ωB97M-V": 0.69, "PBE0-D3(BJ)": 0.84, "r²SCAN-D4": 0.77, "B2GP-PLYP-D3(BJ)": 0.74, "CCSD(T)": 0.72}, {"member": "HfCl(OH)2", "ωB97M-V": 0.74, "PBE0-D3(BJ)": 0.7, "r²SCAN-D4": 0.62, "B2GP-PLYP-D3(BJ)": 0.77, "CCSD(T)": 0.86}, {"member": "HfCl(OH)3", "note": "The lowest form found of HfCl(OH)3⁻ doesn't hold its electron in ωB97M-V."}], "agreement": {"margin": 0.05, "all methods": {"on_each_member's_sign": {"agree": 3, "disagree": 0}, "on_each_pair's_order": {"agree": 1, "disagree": 1, "too_close_to_tell": 1}}, "PBE0-D3(BJ) against ωB97M-V": {"on_each_member's_sign": {"agree": 3, "disagree": 0}, "on_each_pair's_order": {"agree": 2, "disagree": 0, "too_close_to_tell": 1}, "mean_difference": 0.0967, "mean_absolute_difference_as_percent_of_the_mean_size": 21.0, "mean_absolute_difference_in_changes_between_members_as_percent_of_their_mean_size": 53.7}, "r²SCAN-D4 against ωB97M-V": {"on_each_member's_sign": {"agree": 3, "disagree": 0}, "on_each_pair's_order": {"agree": 1, "disagree": 0, "too_close_to_tell": 2}, "mean_difference": 0.0767, "mean_absolute_difference_as_percent_of_the_mean_size": 26.7, "mean_absolute_difference_in_changes_between_members_as_percent_of_their_mean_size": 95.1}, "B2GP-PLYP-D3(BJ) against ωB97M-V": {"on_each_member's_sign": {"agree": 3, "disagree": 0}, "on_each_pair's_order": {"agree": 2, "disagree": 0, "too_close_to_tell": 1}, "mean_difference": 0.0367, "mean_absolute_difference_as_percent_of_the_mean_size": 6.3, "mean_absolute_difference_in_changes_between_members_as_percent_of_their_mean_size": 4.9}, "CCSD(T) against ωB97M-V": {"on_each_member's_sign": {"agree": 3, "disagree": 0}, "on_each_pair's_order": {"agree": 2, "disagree": 0, "too_close_to_tell": 1}, "mean_difference": 0.0667, "mean_absolute_difference_as_percent_of_the_mean_size": 11.4, "mean_absolute_difference_in_changes_between_members_as_percent_of_their_mean_size": 22.0}}}, {"quantity": "the peak of the total cross section for ionisation by electrons, in Å²", "methods_and_checks": ["The binary-encounter-Bethe (BEB) model, on PySCF's Hartree–Fock orbitals with its threshold moved to DFT's ionisation energy, or on G₀W₀'s levels from ωB97X-D3(BJ). Both have core potentials beyond Ne. On 1 measured peak cross section of a transition metal's compound, BEB on Hartree–Fock's levels is off by 0.30 Å² (2.0%), but that is too few to judge."], "members": [{"member": "HfCl", "note": "In the reference determinant of B2GP-PLYP-D3(BJ), HfCl is a mixture of spins (⟨S²⟩ is 0.90, against 0.75 for a pure doublet), which makes B2GP-PLYP-D3(BJ) less sure.", "BEB on Hartree–Fock's levels": 9.36, "BEB on G₀W₀'s levels": 10.0}, {"member": "HfCl(OH)", "BEB on Hartree–Fock's levels": 9.76, "BEB on G₀W₀'s levels": 11.0}, {"member": "HfCl(OH)2", "BEB on Hartree–Fock's levels": 10.9, "BEB on G₀W₀'s levels": 12.4}, {"member": "HfCl(OH)3", "BEB on Hartree–Fock's levels": 12.1, "BEB on G₀W₀'s levels": 13.8}], "agreement": {"BEB on G₀W₀'s levels against BEB on Hartree–Fock's levels": {"on_each_member's_sign": {"agree": 4, "disagree": 0}, "on_each_pair's_order": {"agree": 6, "disagree": 0}, "mean_difference": 1.27, "mean_absolute_difference_as_percent_of_the_mean_size": 12.1, "mean_absolute_difference_in_changes_between_members_as_percent_of_their_mean_size": 36.8}}}, {"quantity": "the mean static electronic polarisability, in Å³", "methods_and_checks": ["ωB97M-V without its VV10 term, in PySCF, with all electrons in x2c-TZVPPall and diffuse functions. The polarisability is the electronic part alone, from the dipole in small static fields. The check that follows covers only the members that are marked as within it. On 16 measured polarisabilities (of hydrides, halides, three metallocenes and OsO4), ωB97M-V is off by a mean of 0.31 Å³ (3.6%), which passes the limit of 6% that was set beforehand, as do its trends."], "members": [{"member": "HfCl", "note": "In the reference determinant of B2GP-PLYP-D3(BJ), HfCl is a mixture of spins (⟨S²⟩ is 0.90, against 0.75 for a pure doublet), which makes B2GP-PLYP-D3(BJ) less sure.", "ωB97M-V": 14.1}, {"member": "HfCl(OH)", "ωB97M-V": 12.1}, {"member": "HfCl(OH)2", "ωB97M-V": 10.4}, {"member": "HfCl(OH)3", "ωB97M-V": 9.62}]}]}